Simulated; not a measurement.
{"formula": "ZrSn2", "space_group": "P6_222", "property": "relaxed structure and formation energy", "method": {"name": "r²SCAN", "program": "dft", "known_error": "On alloys and other crystals with few anions or none in our tests, it missed measured formation enthalpies by 0.05 eV per atom and volumes by 1.5% on average. Its competing phases and elements may have used any of our builds. Put on one zero, their energies agreed within 0.13 meV per atom in nine of ten, but about one magnetic run in fifty ended in another state."}, "notes": ["A learned potential took the relaxation's first steps, and DFT finished it. No distortion of lower symmetry was looked for, except any that an order of spins or orbitals brings, so the crystal may be unstable against one.", "The values with spin–orbit coupling rest on a further run, with no atom moved. All the others leave it out.", "The hull is built from a list of measured and predicted phases of these elements, in the same method. Most of those were relaxed by a learned potential and then loosely by DFT, which in a few left the potential's cell as it was.", "In our tests the cohesive energies of 22 transition metals missed by 0.4 eV per atom on average, and a compound carries its elements' errors in proportion.", "The states at the Fermi level are averaged over about 0.1 eV.", "The formation energy is relative to ω-Zr (lower in r²SCAN than its usual form) and grey Sn.", "r²SCAN puts grey tin, the reference for Sn, about 0.1 eV per atom too far below white tin, the metal (against the real difference in Mehl et al., arXiv:2010.07168). So a metal's formation energy can be about 0.1 eV too high for each Sn atom, as our fit to measured intermetallics also finds, with a wide scatter. That changes its energy above the hull only where elemental Sn is a competing phase."], "values": {"formation_energy_eV_per_atom": -0.428, "energy_above_hull_meV_per_atom": 7, "cohesive_energy_eV_per_atom": 4.5, "band_gap_eV": 0.0, "states_at_fermi_level_per_eV_per_atom": 0.43, "unenhanced_sommerfeld_coefficient_mJ_per_K2_per_mol_of_atoms": 1.01, "density_g_per_cm3": 8.0, "volume_Å3_per_atom": 22.75, "magnetic_order": "none", "formation_energy_with_spin_orbit_eV_per_atom": -0.427, "band_gap_with_spin_orbit_eV": 0.0, "states_at_fermi_level_with_spin_orbit_per_eV_per_atom": 0.43, "dimensions_of_bonding": 3, "is_polar": false, "nearest_neighbours_Å": {"Zr–Sn": 3.02}, "neighbours": {"Zr": "10 Sn (4 at 3.02, 2 at 3.20 and 4 at 3.21 Å) and 4 Zr at 3.78 Å", "Sn": "5 Zr (2 at 3.02, 1 at 3.20 and 2 at 3.21 Å) and 5 Sn (2 at 3.02, 2 at 3.20 and 1 at 3.21 Å)"}, "lowest_mixture_of_other_formulas": [{"formula": "Zr5Sn4", "space_group": "P6_3/mcm", "share_of_atoms": 0.6, "formation_energy_eV_per_atom": -0.65, "structure_is_from": "the Materials Project"}, {"formula": "Sn", "share_of_atoms": 0.4}], "energy_above_that_mixture_meV_per_atom": -38}, "structure": {"cell": {"a": 5.547, "c": 7.686}, "sites": [["Zr", "3c", 0.5, 0, 0], ["Sn", "6i", 0.1673, 0.3346, 0]], "relaxed_in": "r²SCAN", "before_relaxation": {"source": "a calculated one from the Open Quantum Materials Database", "space_group": "P6_222", "cell": {"a": 5.544, "c": 7.726}, "sites": [["Zr", "3c", 0.5, 0, 0], ["Sn", "6i", 0.1673, 0.3346, 0]]}}, "notes_on_the_results": {"notes": ["The crystal lies 7 meV per atom above another structure of this formula, one from the Materials Project in space group Fddd. That structure has a formation energy of −0.434 eV per atom and 22.8 Å³ per atom, and is listed with 6 atoms in its primitive cell. On its own mesh of k-points, that structure's gap is zero in r²SCAN. The Materials Project or the COD lists a sample in that space group.", "The relaxed crystal is itself among the listed phases, one built by analogy with a form of HfSn₂.", "No lower state came from starting with parallel or opposed spins."]}, "run_times": {"relaxation_and_ground_state": ["The learned potential PET-MAD, first guess at the structure, which DFT may not use (9 atoms): 11 s on 4 vCPUs (Intel Xeon).", "r²SCAN single point, 10 runs (9 atoms): from 8 s (245 k-points, light settings) to 33 s (245 k-points, spin-polarised, light settings) on 4 vCPUs, summing to 2.6 min.", "r²SCAN single point, 4 runs (18 atoms, spin-polarised, light settings): from 11 s (147 k-points) to 20 s (144 k-points) on 16 vCPUs (AMD EPYC), summing to 59 s.", "r²SCAN relaxation (9 atoms, 245 k-points, 6 steps): 18 s on 4 vCPUs (AMD EPYC).", "r²SCAN relaxation (9 atoms, 567 k-points, 4 steps): 6 s on 16 vCPUs (AMD EPYC).", "r²SCAN single point with band energies (9 atoms, 245 k-points, bands at 109 k-points): 9 s on 16 vCPUs (AMD EPYC).", "r²SCAN single point with density of states (9 atoms, 108 k-points, 864-point k-mesh for the density of states): 20 s on 4 vCPUs (Intel Xeon).", "r²SCAN+SOC single point with density of states (9 atoms, 108 k-points, 864-point k-mesh for the density of states): 25 s on 16 vCPUs (AMD EPYC).", "Together these used 40 vCPU-minutes."]}}